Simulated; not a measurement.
{"formula": "WMoO6", "space_group": "Amm2", "property": "Seebeck coefficient against doping and temperature", "of": {"carriers": "holes"}, "method": {"name": "Boltzmann equation at a constant relaxation time, on r²SCAN's bands with spin–orbit coupling", "program": "The DFT code and BoltzTraP2 26.3.1"}, "notes": ["BoltzTraP2 interpolated the bands from 588 k-points that symmetry leaves distinct, and misses further points near the edges by about 1 meV.", "Each mass is that of one parabolic band with as many holes and the same conductivity or Seebeck coefficient.", "The values without an axis are for grains of all orientations side by side.", "While one sign of carrier conducts, the coefficient depends on how the relaxation time changes with energy, and not on its length. The second set of values has scattering in proportion to the density of states, which in doped crystals missed measurements by more, nearly always falling short, and sometimes had the wrong sign.", "Doping only moves the Fermi level in the static crystal's bands, which is crude at 10²¹ per cm³. Phonon drag and polarons are left out, and whether the crystal can be so doped or so heated isn't calculated.", "The remaining notes are on the crystal's structure and ground state.", "The gap in r²SCAN is typically 20 to 30% too narrow, by our tests."], "caution": "Some of these results are doubtful; see the notes after them.", "structure": {"cell": {"a": 7.364, "b": 5.512, "c": 5.559}, "sites": [["W", "2a", 0, 0, 0], ["Mo", "2b", 0.5, 0, 0.1482], ["O", "4c", 0.2509, 0, 0.0693], ["O", "4d", 0, 0.2455, 0.7965], ["O", "4e", 0.5, 0.2443, 0.3425]], "relaxed_in": "r²SCAN", "starting_structure": "a calculated one from the Materials Project"}, "values": {"net_doping_per_cm3": [1e+18, 1e+19, 1e+20, 1e+21], "seebeck_coefficient_microvolt_per_K": {"300 K": [727, 528, 330, 136], "600 K": [789, 590, 392, 195], "900 K": [825, 626, 428, 230]}, "seebeck_coefficient_with_scattering_by_density_of_states_microvolt_per_K": {"300 K": [702, 504, 310, 129], "600 K": [773, 575, 377, 181], "900 K": [806, 609, 411, 213]}, "seebeck_coefficient_by_axis_microvolt_per_K": {"a": {"300 K": [725, 527, 329, 135], "600 K": [785, 586, 388, 190], "900 K": [814, 616, 418, 218]}, "b": {"300 K": [726, 528, 330, 135], "600 K": [790, 591, 393, 197], "900 K": [829, 631, 433, 236]}, "c": {"300 K": [728, 530, 332, 137], "600 K": [792, 593, 395, 198], "900 K": [830, 632, 434, 236]}}, "conductivity_over_relaxation_time_1e18_per_ohm_m_s": {"300 K": [0.017, 0.17, 1.7, 17], "600 K": [0.016, 0.16, 1.6, 16], "900 K": [0.016, 0.16, 1.6, 16]}, "conductivity_over_relaxation_time_by_axis_1e18_per_ohm_m_s": {"a": {"300 K": [0.017, 0.17, 1.7, 17], "600 K": [0.016, 0.16, 1.6, 16], "900 K": [0.015, 0.15, 1.5, 15]}, "b": {"300 K": [0.016, 0.16, 1.6, 16], "600 K": [0.016, 0.16, 1.6, 16], "900 K": [0.015, 0.15, 1.5, 15]}, "c": {"300 K": [0.017, 0.17, 1.7, 17], "600 K": [0.017, 0.17, 1.7, 17], "900 K": [0.017, 0.17, 1.7, 17]}}, "undoped_seebeck_coefficient_microvolt_per_K": {"900 K": -548}, "undoped_seebeck_coefficient_with_scattering_by_density_of_states_microvolt_per_K": {"900 K": -945}, "undoped_seebeck_coefficient_by_axis_microvolt_per_K": {"a": {"900 K": -799}, "b": {"900 K": -238}, "c": {"900 K": -207}}, "undoped_conductivity_over_relaxation_time_1e18_per_ohm_m_s": {"900 K": 0.00035}, "undoped_conductivity_over_relaxation_time_by_axis_1e18_per_ohm_m_s": {"a": {"900 K": 0.00059}, "b": {"900 K": 0.00022}, "c": {"900 K": 0.00023}}, "undoped_carriers_of_each_sign_per_cm3": {"900 K": 5500000000000000.0}, "fermi_level_below_the_valence_band_top_eV": {"300 K": [-0.15, -0.09, -0.03, 0.05], "600 K": [-0.35, -0.24, -0.11, 0.02], "900 K": [-0.57, -0.39, -0.21, -0.02]}, "conductivity_mass_in_electron_masses": {"300 K": [1.7, 1.7, 1.7, 1.7], "600 K": [1.7, 1.7, 1.7, 1.7], "900 K": [1.8, 1.8, 1.8, 1.8]}, "seebeck_mass_in_electron_masses": {"300 K": [6.1, 6.1, 6.0, 5.3], "600 K": [4.9, 4.9, 4.9, 4.6], "900 K": [4.3, 4.3, 4.3, 4.2]}, "highest_power_factor_over_relaxation_time_1e10_W_per_m_K2_s": {"300 K": 32, "600 K": 62, "900 K": 83}, "doping_at_that_power_factor_per_cm3": {"300 K": 7e+20, "600 K": 1e+21, "900 K": 1e+21}, "seebeck_coefficient_at_that_power_factor_microvolt_per_K": {"300 K": 164, "600 K": 195, "900 K": 230}, "gap_of_these_bands_eV": 1.79}, "ground_state": {"method": "r²SCAN", "program": "dft", "energy_above_hull_meV_per_atom": 7, "magnetic_order": "none"}, "notes_on_the_results": {"notes": ["The bands have a gap of 1.79 eV, against a gap of 1.85 eV without spin–orbit coupling.", "Within 0.3 eV of their top, the valence bands have maxima at the zone-boundary point k = (0, 0, 1) (one valley), at the zone-boundary point k = (0, 0, 1) (one valley, 0.03 eV lower), at the zone-boundary point k = (0.5, 0, 1) (one valley, with one spin, 0.17 eV lower) and at the zone-boundary point k = (0, 0, 1) (one valley, 0.19 eV lower). Here k is in the reciprocal axes of the conventional cell. Valleys with a barrier of under 15 meV between them count as one. Where the coupling parts the spins, a valley that is named for a point may lie beside it.", "The undoped values hang on the gap, and the coefficient above all on the assumption that electrons and holes have the same relaxation time. At 900 K they hold only for a perfect crystal, since a real one's defects can outnumber so few carriers. At 900 K the coefficient can be tens of μV/K off, since the sums count no state over 18 kT from the Fermi level. At 300 and 600 K the gap is too wide for the sums to give them.", "The highest power factor is sought among the dopings of 10¹⁷ to 10²¹ per cm³ that give the coefficient the carriers' own sign, and leave the Fermi level within 0.5 eV of the gap. At 600 and 900 K it is still rising at one of those limits."], "on_the_method": {"known_error": "In our only tests with gaps over 1 eV in r²SCAN, on three oxides and TiCoSb, whose gaps reach 2.2 eV, it fell short of all 14 measured coefficients, typically by a third."}}, "run_times": {"this_property": ["r²SCAN+SOC single point with band energies, 3 runs (8 atoms, 72 k-points): from 13 s (bands at 80 k-points) to 32 s (bands at 294 k-points) on 16 vCPUs (AMD EPYC), summing to 69 s.", "BoltzTraP2, band interpolation and Boltzmann transport (8 atoms, 18 bands, 588 irreducible k-points): 14 s on 4 vCPUs (AMD EPYC).", "BoltzTraP2, band interpolation and search for valleys (8 atoms, 18 bands, 588 irreducible k-points): 8 s on 4 vCPUs (AMD EPYC).", "Together these used 20 vCPU-minutes."]}}